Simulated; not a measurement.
{"formula": "Ca2PdIn3", "space_group": "Pmm2", "property": "orbital make-up of the electronic states", "method": {"name": "r²SCAN, with Löwdin's projections of the states", "program": "our DFT code", "known_error": "In our tests on 61 crystals, our DFT code and VASP agreed within 0.05 eV on a centre and 1 point on a share nine times in ten, but another choice of orbitals often changes a share by 10 to 60% of itself, and typically moves a centre by 0.1 eV, or by 0.3 for an early metal's d and 0.7 for a metal's p."}, "notes": ["Our DFT code projects the states on free atoms' orbitals, made orthogonal by Löwdin's method, and our own script averages over energy, so counts and shares are approximate.", "A shell's centre is the mean energy of the middle 80% of its filled states, over all its element's atoms, and its marks are the means around their 10% and 90% points. Its count includes its share of the bonds, so a formally empty shell has one too.", "Energies are from the Fermi level, and states are counted down to −12 eV, or −17 for In 5s and In 5p. A shell may have gaps between its marks, so its centre is a mean and needn't be a level. Weight in a distant band can pull a mark far out, and the centre too.", "Densities of states are of both spins, and are converged to about 5%, except beside narrow peaks and in dips. Those at the Fermi level are averaged over about 0.1 eV, so beside a steep edge they take in its tail.", "The rest of the states lies in shells that aren't named, such as most elements' outer s, or in no orbital, as between the atoms. Most metals' empty p shells aren't projected on, so their neighbours' counts and shares take in part of that weight.", "The empty d shell of Ca is projected on for the shares, and not for the counts.", "The d shell of Ca is wide enough to take in part of the neighbours' states, so its weight at the Fermi level can be too high.", "These states are calculated without spin–orbit coupling, which would split In 5p."], "structure": {"cell": {"a": 3.715, "b": 4.774, "c": 8.521}, "sites": [["Ca", "1a", 0, 0, 0], ["Ca", "1b", 0, 0.5, 0.4549], ["Pd", "1c", 0.5, 0, 0.3051], ["In", "1c", 0.5, 0, 0.6249], ["In", "1d", 0.5, 0.5, 0.1501], ["In", "1d", 0.5, 0.5, 0.8093]], "relaxed_in": "r²SCAN", "starting_structure": "a calculated one from the Alexandria database"}, "values": {"filled_shells": {"Pd 4d": {"electrons_per_atom": 9.5, "centre_eV": -2.59, "lower_mark_eV": -3.3, "upper_mark_eV": -1.7}, "In 5s": {"electrons_per_atom": 1.3, "centre_eV": -5.62, "lower_mark_eV": -7.7, "upper_mark_eV": -1.9}, "In 5p": {"electrons_per_atom": 2.5, "centre_eV": -2.24, "lower_mark_eV": -5.8, "upper_mark_eV": -0.4}}, "states_at_the_fermi_level_per_eV_per_atom": 0.4, "mean_states_per_eV_per_atom_in_ranges_from_the_fermi_level": {"−1.5 to 0 eV": 0.53, "−0.3 to 0 eV": 0.44, "0 to 0.3 eV": 0.39, "0 to 1.5 eV": 0.4}, "shares_at_the_fermi_level_percent": {"In 5p": 56, "Ca 3d": 25, "Pd 4d": 8, "In 5s": 4, "the rest": 6}, "states_at_the_fermi_level_per_eV_per_atom_of_its_element": {"Ca 3d": 0.3, "Pd 4d": 0.2, "In 5s": 0.033, "In 5p": 0.44}}, "ground_state": {"method": "r²SCAN", "program": "our DFT code", "energy_above_hull_meV_per_atom": 74, "magnetic_order": "none"}, "notes_on_the_results": {"notes": ["Within 1.5 eV of the Fermi level the density of states, per eV and atom and averaged over about 0.1 eV, is highest (0.62) at −1.25 eV. Within 1.5 eV of the Fermi level it is lowest (0.36) at +0.65 eV."]}, "run_times": {"this_property": ["Our DFT code, r²SCAN single point with density of states, 2 runs (6 atoms, 320 k-points, 2,016-point k-mesh for the density of states): 18 to 29 s each on 16 vCPUs (AMD EPYC).", "Of these, the runs added for the analysis of the shells (methods run: r²SCAN) used 7.7 vCPU-minutes.", "Of these, the runs added for the analysis of the Fermi level (methods run: r²SCAN) used 4.8 vCPU-minutes.", "A calculation may also rest on runs that weren't added for it."]}}